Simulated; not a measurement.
{"title": "The resistivity that dilute C adds to Re2Al", "method": "Plane-wave PAW DFT in our DFT code, at 570 eV with a Fermi–Dirac smearing of 0.1 eV. In a small cell of 75 sites, r²SCAN relaxed each defect from one or more shaken starts with no symmetry, and the lowest end was searched for lower electronic and magnetic states in each functional but LAK, which is run without spin, and only where r²SCAN finds no moment. A moment that gains under 0.01 eV is dropped. That form, and up to two within 0.2 eV of it, were then relaxed with their symmetry held in a large cell of 216 sites at the crystal's own lattice, which chose between them. The resistivity is that of a lone defect in the infinite metal, to all orders in the large cell's self-consistent potential (on 3×3×3 k-points), and is averaged over its equivalent sites and orientations. One at.% is one defect for each 100 of the crystal's atoms. PBEsol, RPBE and LAK take the same structure, scaled to their own volume of the crystal. It's the cold, dilute limit, with no phonons, clusters or Kondo effect, and with no spin–orbit coupling unless that is named.", "our tests": "In our r²SCAN tests on about ten symmetric defects in six good metals, a denser mesh or a smearing of 0.04 eV changed the resistivity by at most 2%, and a cell of half the size by at most 4% (or 5% for one very weak scatterer). On 28 impurities' places, about twice as many fresh starts of the same kinds found nothing lower by more than about 0.01 eV, but other kinds of start often did. The functionals' spread is no bound on the error. Every guest between the sites also had a separate search, which began with it in a host atom's place. That found a lower form for about one in twelve, all in compounds, and their records give that form or tell of it. About half of all the guests between the sites also had a wider search in VASP, which led to a form lower than ours for about 4% of them, so some of the rest probably have one too. Where H, B, C, N, O, F, P, S, Cl or Ar stands for a host atom, it was also searched from farther off that site. That found a lower form or pair at about one site in five, as their records say. Other guests had that search only in a few roomy hosts. About 600 of the searched sites also had a wider search in VASP, which led to a still lower form or pair at about 4% of them, so some of the rest probably have one too.", "lab check": "This method passed its lab check on elemental metals. The main method differed from the measured residual resistivities of 67 solutes and vacancies, in 12 elemental metals, by 30% on average, where our limit for passing is 35%. The 6 vacancies were off by a factor of 1.6 on average (5 too high), and the 12 solutes in cobalt by a factor of 1.6 on average (11 too low). The worst was a magnetic solute, too low by a factor of 4.9 in r²SCAN, but within a quarter in three other functionals. The main method differed from 6 less certain values, among them Ru's only two, by a factor of 2.3 on average. We found no measurement for Rh, Ir or a compound.", "host": {"formula": "Re2Al", "structure": "C11b", "space group": "I4/mmm (139)", "a, b and c in r²SCAN, Å": [2.985, 2.985, 9.565]}, "defects": [{"defect": "C between the sites", "the added resistivity in the dilute limit, in µΩ·cm per at.%, as a mean over directions": {"r²SCAN": 20.5, "PBEsol": 19.5, "RPBE": 20.3, "LAK": 22.5}, "the methods' range, as % of their mean": 14, "that resistivity along each axis, in r²SCAN": {"a": 14.8, "c": 31.9}, "that resistivity from the small cell, in r²SCAN": {"relaxed": 20.9, "relaxed, with spin–orbit coupling": 22.6}, "the relaxed defect, in r²SCAN": {"nearest atoms' distances from it, Å (and those of their sites in the perfect crystal)": ["1 Al at 1.88 (1.51)", "1 Re at 1.92 (1.65)", "4 Re at 2.09 (2.11)"], "largest move of a host atom, Å": 0.37, "swelling of the crystal at a fixed number of sites, Å³, from the stress": 5.7, "Bader charge, e": -1.71, "host atoms' median Bader charges, e": {"Al": 2.13, "Re": -1.07}}, "search": {"starts": 10, "of which ended in this form": 2, "next lowest ends, in r²SCAN": [{"eV higher, in the large cell": 0.23, "nearest atoms": {"Al": 2, "Re": 4}, "shortest distance, Å": 1.87}, {"eV higher, in the small cell": 0.72, "nearest atoms": {"Re": 2, "Al": 4}, "shortest distance, Å": 1.87}, {"eV higher, in the small cell": 1.29, "nearest atoms": {"Re": 4, "Al": 2}, "shortest distance, Å": 1.84}]}}, {"defect": "C bound to a vacancy on the Al site", "the added resistivity in the dilute limit, in µΩ·cm per at.%, as a mean over directions": {"r²SCAN": 16.8, "PBEsol": 16.0, "RPBE": 16.5, "LAK": 18.0}, "the methods' range, as % of their mean": 12, "that resistivity along each axis, in r²SCAN": {"a": 10.0, "c": 30.4}, "that resistivity from the small cell, in r²SCAN": {"relaxed": 16.3, "with the host's atoms left on their sites": 16.2, "relaxed, with spin–orbit coupling": 19.0}, "the relaxed defect, in r²SCAN": {"nearest atoms' distances from it, Å (and those of their sites in the perfect crystal)": ["1 Re at 2.05 (1.89)", "4 Re at 2.08 (2.14)"], "largest move of a host atom, Å": 0.16, "distance from the site's middle, Å": 1.27, "swelling of the crystal at a fixed number of sites, Å³, from the stress": -1.2, "Bader charge, e": -1.14, "host atoms' median Bader charges, e": {"Al": 2.13, "Re": -1.06}}, "search": {"starts": 9, "of which ended in this form": 2, "next lowest ends, in r²SCAN": [{"eV higher, in the small cell": 0.37, "nearest atoms": {"Al": 1, "Re": 4}, "shortest distance, Å": 2.05}, {"eV higher, in the small cell": 1.85, "nearest atoms": {"Re": 5, "Al": 1}, "shortest distance, Å": 1.98}, {"eV higher, in the small cell": 2.12, "nearest atoms": {"Re": 6}, "shortest distance, Å": 2.06}]}, "doubts": ["Some of these results are doubtful; see the notes after them."], "notes_on_the_results": {"doubts": ["Spin–orbit coupling, which these values lack, raises the small cell's by 17%."]}}, {"defect": "C bound to a vacancy on the Re site", "the added resistivity in the dilute limit, in µΩ·cm per at.%, as a mean over directions": {"r²SCAN": 39.8, "PBEsol": 39.2, "RPBE": 40.3, "LAK": 41.1}, "the methods' range, as % of their mean": 5, "that resistivity along each axis, in r²SCAN": {"a": 32.6, "c": 54.2}, "that resistivity from the small cell, in r²SCAN": {"relaxed": 40.1, "with the host's atoms left on their sites": 37.3, "relaxed, with spin–orbit coupling": 43.0}, "the relaxed defect, in r²SCAN": {"nearest atoms' distances from it, Å (and those of their sites in the perfect crystal)": ["4 Re at 2.07 (2.13)", "1 Al at 2.08 (1.93)"], "largest move of a host atom, Å": 0.15, "distance from the site's middle, Å": 1.23, "swelling of the crystal at a fixed number of sites, Å³, from the stress": -0.3, "Bader charge, e": -1.47, "host atoms' median Bader charges, e": {"Al": 2.13, "Re": -1.06}}, "search": {"starts": 6, "of which ended in this form": 2, "next lowest ends, in r²SCAN": [{"eV higher, in the small cell": 1.38, "nearest atoms": {"Re": 3, "Al": 2}, "shortest distance, Å": 2.03}]}}], "where it sits": {"about": "Each place's energy over the lowest one's, in eV, with any host atom that it replaces returned to the crystal. Vibrations are left out, and this doesn't say how much dissolves. The energies depend on the host's chemical potentials, and are given at the two outer bounds, where one of its own point defects costs nothing. A compound that forms a second phase first can stop an eV or more short of either. A functional is left out if those defects lack it, or if in it they would form by themselves. A place that is lowest at both bounds is lowest at any composition, and otherwise these don't settle it.", "at the bound that is rich in Re": {"between the sites": {"r²SCAN": 0.0, "PBEsol": 0.0, "RPBE": 0.0}, "bound to a vacancy on the Al site": {"r²SCAN": 0.48, "PBEsol": 0.53, "RPBE": 0.39}, "bound to a vacancy on the Re site": {"r²SCAN": 1.62, "PBEsol": 1.71, "RPBE": 1.5}}, "at the bound that is rich in Al": {"between the sites": {"r²SCAN": 0.0, "PBEsol": 0.0, "RPBE": 0.0}, "bound to a vacancy on the Al site": {"r²SCAN": 2.3, "PBEsol": 2.38, "RPBE": 2.13}, "bound to a vacancy on the Re site": {"r²SCAN": 0.71, "PBEsol": 0.79, "RPBE": 0.63}}, "halfway between those": {"between the sites": {"r²SCAN": 0.0, "PBEsol": 0.0, "RPBE": 0.0}, "bound to a vacancy on the Al site": {"r²SCAN": 1.39, "PBEsol": 1.45, "RPBE": 1.26}, "bound to a vacancy on the Re site": {"r²SCAN": 1.17, "PBEsol": 1.25, "RPBE": 1.06}}}, "series": ["The resistivity of C between the sites in conductors for wiring", "The resistivity of foreign atoms between the sites of Re2Al", "The resistivity of C in place of an atom in conductors for wiring", "The resistivity of foreign atoms on the Al site of Re2Al", "The resistivity of foreign atoms on the Re site of Re2Al"], "structures, in r²SCAN": {"crystal": {"primitive vectors, Å": [[-2.9847, 0.0, 0.0], [0.0, 2.9847, 0.0], [1.4924, -1.4924, -4.7823]], "atoms, Å": ["Al 0 0 0", "Re -1.4924 1.4924 -1.6189", "Re 0 0 -3.1634"], "supercell, in primitive vectors": [[4, 4, 2], [4, -2, 2], [2, 2, -2]]}, "C between the sites": {"place in the crystal, Å": [1.492, 1.492, -3.273], "nearest atoms, from there": ["C 0 0 0", "Al 0 0 -1.883", "Re 0 0 1.921", "Re -1.48 -1.48 0.086", "Re -1.48 1.48 0.086", "Re 1.48 -1.48 0.086", "Re 1.48 1.48 0.086", "Al 0 -3.001 -1.566", "Al -3.001 0 -1.566", "Al 3.001 0 -1.566", "Al 0 3.001 -1.566", "Re -2.969 0 1.688", "Re 2.969 0 1.688", "Re 0 2.969 1.688", "Re 0 -2.969 1.688", "Re -1.514 -1.514 -3.18", "Re 1.514 -1.514 -3.18", "Re 1.514 1.514 -3.18", "Re -1.514 1.514 -3.18", "Al -1.526 -1.526 3.351", "Al -1.526 1.526 3.351", "Al 1.526 -1.526 3.351", "Al 1.526 1.526 3.351", "Al -2.985 -2.985 -1.524", "Al 2.985 -2.985 -1.524", "Al 2.985 2.985 -1.524", "Al -2.985 2.985 -1.524"]}, "C bound to a vacancy on the Al site": {"place in the crystal, Å": [0.0, 0.0, 0.0], "nearest atoms, from there": ["C 0 0 1.27", "Re 1.459 -1.459 1.534", "Re -1.459 -1.459 1.534", "Re -1.459 1.459 1.534", "Re 1.459 1.459 1.534", "Re -1.493 1.493 -1.641", "Re -1.493 -1.493 -1.641", "Re 1.493 1.493 -1.641", "Re 1.493 -1.493 -1.641", "Al -2.999 0 -0.058", "Al 0 2.999 -0.058", "Al 0 -2.999 -0.058", "Al 2.999 0 -0.058", "Re 0 0 -3.125", "Re 0 0 3.323", "Al -2.986 2.986 -0.02", "Al 2.986 2.986 -0.02", "Al -2.986 -2.986 -0.02", "Al 2.986 -2.986 -0.02", "Re 0 -2.955 3.15", "Re -2.955 0 3.15", "Re 2.955 0 3.15", "Re 0 2.955 3.15", "Re -2.993 0 -3.163", "Re 0 2.993 -3.163", "Re 0 -2.993 -3.163", "Re 2.993 0 -3.163"]}, "C bound to a vacancy on the Re site": {"place in the crystal, Å": [-1.492, 1.492, -1.619], "nearest atoms, from there": ["C 0 0 -1.232", "Re 1.455 -1.455 -1.457", "Re -1.455 -1.455 -1.457", "Re -1.455 1.455 -1.457", "Re 1.455 1.455 -1.457", "Al 1.453 -1.453 1.591", "Al -1.453 -1.453 1.591", "Al -1.453 1.453 1.591", "Al 1.453 1.453 1.591", "Re -3.051 0 0.01", "Re 0 3.051 0.01", "Re 0 -3.051 0.01", "Re 3.051 0 0.01", "Re 0 0 3.301", "Al 0 0 -3.309", "Re -2.982 2.982 0.032", "Re 2.982 2.982 0.032", "Re -2.982 -2.982 0.032", "Re 2.982 -2.982 0.032", "Al -2.991 0 -3.16", "Al 0 -2.991 -3.16", "Al 2.991 0 -3.16", "Al 0 2.991 -3.16", "Re 0 2.98 3.219", "Re 0 -2.98 3.219", "Re -2.98 0 3.219", "Re 2.98 0 3.219"]}}, "run_times": ["r²SCAN relaxation of the perfect crystal in our DFT code (3 atoms): 24 s on 8 vCPUs (AMD EPYC).", "r²SCAN relaxations from several starts, without symmetry, in our DFT code, 3 runs (75 to 76 atoms): 1,308 to 3,776 s each on 16 vCPUs (AMD EPYC, Intel Xeon).", "r²SCAN relaxation in our DFT code, 4 runs (216 to 217 atoms): 249 to 679 s each on 16 vCPUs (AMD EPYC, AMD EPYC 9755, Intel Xeon, Intel Xeon 6975P-C).", "r²SCAN search for lower electronic states in our DFT code, 3 runs (75 to 76 atoms): 493 to 1,038 s each on 16 vCPUs (AMD EPYC, Intel Xeon).", "PBEsol stresses of the perfect crystal, for its volume, in our DFT code (3 atoms): 29 s on 8 vCPUs (AMD EPYC).", "PBEsol search for lower electronic states in our DFT code, 3 runs (75 to 76 atoms): 136 to 437 s each on 16 vCPUs (AMD EPYC 9R45, Intel Xeon).", "RPBE stresses of the perfect crystal, for its volume, in our DFT code (3 atoms): 27 s on 8 vCPUs (AMD EPYC).", "RPBE search for lower electronic states in our DFT code, 3 runs (75 to 76 atoms): 165 to 194 s each on 16 vCPUs (AMD EPYC).", "r²SCAN residual resistivity in our DFT code, 8 runs (75 to 217 atoms): 74 to 495 s each on 16 vCPUs (AMD EPYC, AMD EPYC 9755, AMD EPYC 9R45, Intel Xeon).", "PBEsol residual resistivity in our DFT code, 3 runs (216 to 217 atoms): 530 to 663 s each on 16 vCPUs (Intel Xeon, Intel Xeon 6975P-C).", "RPBE residual resistivity in our DFT code, 3 runs (216 to 217 atoms): 262 to 686 s each on 16 vCPUs (AMD EPYC, Intel Xeon, Intel Xeon Platinum 8488C).", "LAK stresses of the perfect crystal, for its volume, in our DFT code (3 atoms): 47 s on 8 vCPUs (Intel Xeon).", "LAK residual resistivity in our DFT code, 3 runs (216 to 217 atoms): 368 to 918 s each on 16 vCPUs (AMD EPYC, Intel Xeon).", "r²SCAN+SOC residual resistivity in our DFT code, 3 runs (75 to 76 atoms): 711 to 1,936 s each on 16 vCPUs (Intel Xeon).", "r²SCAN single point on the perfect supercell in our DFT code, 2 runs (75 to 216 atoms): 26 to 47 s each on 16 vCPUs (AMD EPYC).", "PBEsol single point on the perfect supercell in our DFT code (216 atoms): 90 s on 16 vCPUs (Intel Xeon 6975P-C).", "RPBE single point on the perfect supercell in our DFT code (216 atoms): 71 s on 16 vCPUs (Intel Xeon).", "r²SCAN stresses of the perfect crystal, for its volume, in our DFT code (3 atoms): 16 s on 8 vCPUs (AMD EPYC)."]}